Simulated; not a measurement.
{"material": "amorphous Al₅₄Y₂₄Si₁₇B₅ oxide", "nominal_atomic_percent": {"Al": 20.89, "B": 1.93, "O": 61.32, "Si": 6.58, "Y": 9.28}, "how_its_cells_were_made": "The learned potential PET-MAD-S 1.6 cooled 6 melts of about 100 atoms (starting temperature 3600 to 4200 K) at 98 to 120 K/ps, with its pressure corrected to DFT's, to 45% of their starting temperature, and then to 300 K in a few ps. VASP, in r²SCAN+rVV10 without spin, then relaxed each glass's atoms and volume at 0 K. Springs kept the hot anions from pairing. So fast a quench leaves more disorder than a real glass has, and the composition may really crystallise or unmix.", "cell": "Number 3 of 6. One cell's values scatter about the glass's.", "atoms_in_the_cell": {"Al": 21, "B": 2, "O": 62, "Si": 7, "Y": 9}, "structure": {"method": "A learned potential's quench, last relaxed in r²SCAN+rVV10 by our DFT code.", "cubic_cell_side_angstrom": 10.657, "positions_angstrom": {"Al": [[8.21, 10.42, 1.63], [1.7, 3.93, 4.49], [5.32, 0.9, 5.99], [10.27, 0.69, 0.02], [2.54, 0.89, 5.33], [0.42, 8.68, 0.12], [8.28, 1.4, 4.36], [9.43, 4.45, 4.74], [2.68, 6.95, 8.71], [3.92, 5.36, 6.28], [0.27, 1.68, 6.35], [3.05, 3.96, 9.13], [8.31, 5.26, 7.98], [4.53, 3.07, 0.48], [0.41, 5.94, 9.97], [5.09, 10.56, 0.55], [6.83, 5.45, 5.36], [5.39, 1.33, 3.11], [2.05, 4.55, 1.39], [6.83, 2.32, 8.69], [4.5, 3.94, 3.6]], "B": [[4.14, 2.55, 7.53], [9.6, 7.74, 7.02]], "O": [[9.89, 4.96, 8.94], [1.93, 5.32, 9.06], [5.79, 6.58, 0.54], [1.25, 8.73, 1.72], [8.88, 5.39, 3.28], [10.27, 2.37, 9.96], [6.97, 5.83, 9.07], [3.46, 8.37, 3.15], [8.64, 10.65, 3.3], [5.62, 2.4, 7.45], [0.86, 10.28, 9.91], [3.53, 9.73, 0.38], [2.7, 6.03, 1.97], [5.04, 10.29, 2.75], [8.12, 3.89, 1.01], [4.02, 10.44, 5.06], [8.25, 4.69, 6.12], [7.82, 7.34, 2.09], [5.56, 6.02, 6.41], [2.79, 3.49, 0.22], [2.51, 8.63, 7.85], [7.66, 6.92, 4.75], [5.1, 0.02, 9.38], [1.59, 3.58, 2.77], [0.48, 1.22, 1.46], [1.38, 0.35, 6.75], [4.15, 2.27, 3.89], [9.97, 7.86, 3.63], [1.59, 0.18, 3.98], [6.01, 10.26, 6.96], [4.36, 6.94, 9.2], [6.75, 9.87, 0.79], [6.97, 8.78, 8.73], [9.95, 7.33, 10.3], [0.45, 4.94, 0.78], [9.14, 2.91, 3.88], [6.79, 2.03, 2.34], [1.76, 7.48, 10.15], [8.16, 3.43, 8.47], [3.48, 2.23, 8.81], [6.07, 4.61, 4.07], [4.75, 4.46, 9.78], [4.42, 1.44, 1.22], [0.26, 7.43, 7.31], [5.65, 8.48, 4.72], [9.49, 0.98, 5.62], [3.32, 4.78, 4.68], [4.88, 4.12, 1.88], [6.51, 1.25, 4.72], [3.74, 1.55, 6.57], [1.51, 8.38, 5.19], [6.28, 2.51, 10.41], [7.58, 0.76, 8.75], [9.2, 8.82, 6.3], [1.52, 2.44, 5.33], [10.56, 2.94, 7.43], [2.68, 6.5, 6.81], [8.59, 1.34, 0.8], [3.69, 3.97, 7.34], [8.61, 6.93, 7.48], [0.41, 5.06, 4.81], [9.45, 9.69, 0.55]], "Si": [[4.53, 9.29, 3.96], [1.7, 7.85, 6.65], [5.5, 5.9, 9.72], [7.41, 2.45, 0.93], [6.44, 10.29, 8.55], [9.81, 3.31, 8.76], [8.64, 7.01, 3.45]], "Y": [[10.21, 3.15, 1.83], [3.6, 7.66, 0.92], [2.26, 0.15, 1.97], [10.39, 9.84, 4.66], [1.46, 7.23, 3.32], [2.68, 0.03, 8.68], [6.88, 8.24, 6.44], [7.87, 7.95, 10.55], [6.82, 5.27, 2.08]]}}, "density": {"method": "The volume that VASP's r²SCAN+rVV10 gave after the learned potential's quench.", "known_error": "It was 4% from the measured density (root mean square) in 45 oxide glasses and dense films.", "g_per_cm3": 3.54}, "thermal_conductivity": {"method": "Calculated by the harmonic theory of Allen and Feldman, in r²SCAN+rVV10 without spin, by our plane-wave PAW DFT code. That relaxed the cell's atoms again at its volume, to 0.003 eV/Å, and found its force constants by perturbation theory, at 500 eV and Γ. They were interpolated to 4×4×4 wavevectors, with the long-ranged forces of the Born charges. A mode's diffusivity sums its couplings to the others by the heat flux, and we gave that sum's delta function a Gaussian's standard deviation of 1.4 meV, which is four spacings of the lower half of the modes. The modes have Bose–Einstein statistics, and the structure is frozen at every temperature. Anharmonicity, the long free paths of sound waves, any electrons' heat and a film's interfaces are left out.", "known_error": "It usually reads low, and it failed its check on films. For about 55 bulk oxide glasses at room temperature, it gave a median 0.8 of the measured value, and 0.65 to 1.1 for eight in ten. About a quarter of those were measured as diffusivities, which we multiplied by our own heat capacities. For 19 oxide and nitride films the median was 0.8 too, but that range was 0.5 to 1.6, and it predicted the changes between one laboratory's films no better than assuming none. In–Zn and In–Ga–Zn oxides read 0.45 to 0.75, and no oxide of Hf or Zr could be checked. Other temperatures are nearly unchecked, and the cold values can be much lower still, as Si₃N₄'s was at 100 K.", "at_300_k_w_per_m_k": 0.984, "along_x_y_and_z_at_300_k_w_per_m_k": [1.06, 0.964, 0.928], "by_temperature_w_per_m_k": {"100 K": 0.448, "150 K": 0.652, "200 K": 0.8, "250 K": 0.907, "300 K": 0.984, "400 K": 1.08, "500 K": 1.14, "600 K": 1.18}}, "dielectric_response": {"method": "Perturbation theory in r²SCAN+rVV10 by our DFT code, on a shifted 2×2×2 mesh, with the ions' part from the harmonic modes at Γ. One soft mode can dominate that part in a cell.", "known_error": "These weren't themselves checked against measurements. In 356 oxide cells both constants were a median 2% above those of a method in VASP, whose static constant erred by about 25% against measured oxides. That one was 1.6 to 1.8 times too high for five of nine films with much La or Zr, and only 0.4 to 0.6 of the four highest measured constants, those of Nb₂O₅, SrTa₂O₆, LaLuO₃ and a bismuth borate.", "electronic_dielectric_constant": 2.94, "static_dielectric_constant": 10.2, "mean_born_charges_e": {"Al": 2.78, "B": 2.26, "O": -1.9, "Si": 3.14, "Y": 3.63}}, "run_times": ["r²SCAN+rVV10 relaxation, perturbation theory with a field and Allen–Feldman sums in our DFT code (101 atoms): 419 s on 16 vCPUs (AMD EPYC)."]}